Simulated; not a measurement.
{"formula": "Mn4Ni8Ga3Ge", "space_group": "R-3m", "property": "plasma frequency and Fermi velocity", "method": {"name": "r²SCAN", "program": "The DFT code and BoltzTraP2 26.3.1", "known_error": "In our tests on 28 metals, its plasma frequencies missed the measured ones by 13% in the median and were mostly too high, most of all in the magnets Fe and FeSn, at 1.7 and 2.6 times the measured."}, "notes": ["BoltzTraP2 interpolated the bands from 6860 irreducible k-points. The sums over the Fermi surface are at 300 K, without spin–orbit coupling. The plasma frequency is Drude's, unscreened. All electrons are taken to have one mean free path λ, which isn't calculated. Correlations that make electrons heavier are left out.", "These are the figures of the magnetic order that is given, and can change much with that order.", "The remaining notes are on the crystal's structure and ground state.", "r²SCAN can give a metal moments that are too large, or that the real one lacks, and can choose the wrong order."], "values": {"plasma_frequency_eV": 5.72, "rms_fermi_velocity_1e5_m_per_s": 4.65, "resistivity_times_mean_free_path_1e-16_ohm_m2": 9.23, "lowest_plasma_frequency_eV": 5.35, "highest_plasma_frequency_eV": 5.89, "resistivity_times_mean_free_path_along_best_axis_1e-16_ohm_m2": 8.73, "resistivity_times_mean_free_path_along_worst_axis_1e-16_ohm_m2": 10.4, "spin_polarisation_of_current_percent": 69}, "structure": {"cell": {"a": 4.08, "c": 39.99}, "sites": [["Mn", "6c", 0, 0, 0.1245], ["Mn", "6c", 0, 0, 0.3751], ["Ni", "6c", 0, 0, 0.0622], ["Ni", "6c", 0, 0, 0.187], ["Ni", "6c", 0, 0, 0.3125], ["Ni", "6c", 0, 0, 0.4376], ["Ga", "3a", 0, 0, 0], ["Ga", "6c", 0, 0, 0.2498], ["Ge", "3b", 0, 0, 0.5]], "relaxed_in": "r²SCAN", "starting_structure": "a calculated one, made by putting other elements into a structure from the Materials Project or the Crystallography Open Database and relaxing it with the learned potential PET-OMat"}, "ground_state": {"method": "r²SCAN", "program": "dft", "energy_above_hull_meV_per_atom": 13, "magnetic_order": "ferromagnetic"}, "notes_on_the_results": {"notes": ["The plasma frequency is 5.89 eV in the ab plane and 5.35 along c, with a root mean square of 5.72.", "The resistivity times λ is 8.73 × 10⁻¹⁶ Ω m² in the ab plane and 10.4 along c, with a harmonic mean of 9.23.", "The mean plasma frequency is 5.25 eV for the majority spin and 2.25 eV for the minority spin, which add in squares. In these sums the two spins have 0.18 and 0.51 states per eV and atom, with root-mean-square velocities of 8.32 and 2.14 × 10⁵ m/s. With one relaxation time, the current's spin polarisation is 69%, in favour of the majority spin."]}, "run_times": {"this_property": ["r²SCAN single point with band energies, 49 runs (16 atoms, 1,024 k-points, spin-polarised): from 35 s (bands at 49 k-points) to 2.2 min (bands at 169 k-points) on 16 vCPUs, summing to 53 min.", "BoltzTraP2, band interpolation and Boltzmann transport, 5 runs (16 atoms, 22 bands): from 23 s (49 irreducible k-points) to 68 s (2,475 irreducible k-points) on 4 vCPUs (Intel Xeon), summing to 2.9 min.", "BoltzTraP2, band interpolation and Boltzmann transport (16 atoms, 22 bands, 6,860 irreducible k-points): 3.8 min on 32 vCPUs (AMD EPYC).", "Together these used 16 vCPU-hours."]}}